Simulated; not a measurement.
{"material": "amorphous Si₇₈N₁₇O₅ at 2.291 g/cm³", "family": "covalent amorphous films", "design": {"base": "Si", "second": "O", "second_percent": 5, "third": "N", "third_percent": 17, "fourth": null, "fourth_percent": 0, "packing": 92}, "nominal_atomic_percent": {"N": 17.0, "O": 5.0, "Si": 78.0}, "method": "One cell of this glass, which learned potentials quenched from the melt and DFT then relaxed. One cell's values scatter about the glass's. Springs hindered gas molecules from forming while it was hot, and where there is Si they also hinder any O from bonding to C or H. The density is an input. So fast a quench leaves far more dangling bonds than a real film has, and the composition may really crystallise or unmix. VASP then calculated the cells in r²SCAN+rVV10 at one k-point, without spin. A cell counts as relaxed if no force is over 0.15 eV/Å. A learned potential proposes how the ions follow a strain or a field, and directions in which it slides are pinned. That can leave one cell's modulus a fifth too high. The moduli are Voigt's averages, an upper bound. Neighbours are counted within 0.4 Å of the sum of their covalent radii but not across four-membered rings, and their means are over the atoms other than hydrogen. The mean bond length averages each kind of bond's median, and leaves out bonds to hydrogen. The formation energy is from the elements' crystals and molecules, whose runs had their own cutoff and k-meshes, with no correction. The electrons' responses are plain r²SCAN's. The spectrum is of independent electrons on a finer mesh, with the empty bands raised by HSE06's shift. The index is at 633 nm, from ε∞ in a finite field, with that spectrum's dispersion. A defect's absorption can pull a cell's index below √ε∞.", "check_against_measurements": {"summary": "Against measurements on deposited films, at their measured densities, this method's mean error, and its root-mean-square error in a change, were: Young's modulus 15% high and 31% (9 cases, and 4 with no value); index 31% high and 76% (10 cases, and 7 with no value); dielectric constant κ 4% low and 23% (13 cases, and 1 with no value). Over amorphous materials of all sorts, they were 1% high and 2% for 50 bond lengths, and 1% high and 13% for 53 coordination numbers. The index did no better than predicting no change. No formation energy or thermal conductivity was compared.", "properties": {"Young's modulus": {"bar": "missed, with an error in a change of 31%, against a bar of 22% and 143% for predicting no change", "least_change_taken_as_resolved": "37%"}, "dielectric constant κ": {"bar": "missed, with an error in a change of 23%, against a bar of 15% and 40% for predicting no change", "least_change_taken_as_resolved": "27%"}, "mean bond length": {"bar": "missed, with an error in a change of 2.7% among films, against a bar of 2% and 22% for predicting no change", "least_change_taken_as_resolved": "4%"}, "mean coordination number": {"bar": "missed, with an error in a change of 13% (15% among films), against a bar of 10% and 69% for predicting no change", "least_change_taken_as_resolved": "17%"}}, "failed": {"refractive index": "an error in a change of 76%, against a bar of 3.5% and 18% for predicting no change"}}, "atoms_in_the_cell": {"N": 18, "O": 5, "Si": 80}, "density_g_per_cm3": 2.291, "youngs_modulus_gpa": 120.8, "mean_coordination": 3.67, "mean_bond_length_angstrom": 2.161, "formation_energy_ev_per_atom": -0.279, "pressure_gpa": -2.787, "bulk_modulus_gpa": 69.54, "shear_modulus_gpa": 49.898, "failures": [], "structure_from_the_learned_potential": {"cubic_cell_side_angstrom": 12.318, "positions_angstrom": {"N": [[4.594, 0.434, 9.386], [4.902, 0.587, 6.521], [10.854, 2.067, 0.379], [9.445, 2.68, 2.977], [1.616, 1.309, 1.158], [2.368, 0.915, 7.829], [9.202, 4.431, 1.27], [2.095, 1.434, 10.648], [11.606, 10.358, 2.655], [6.644, 11.997, 11.166], [9.078, 10.245, 6.802], [11.742, 9.591, 12.273], [7.049, 11.817, 8.267], [0.054, 7.684, 2.002], [4.702, 10.383, 7.741], [11.158, 0.694, 3.718], [4.407, 1.306, 12.13], [6.614, 9.499, 9.642]], "O": [[4.698, 5.111, 0.558], [2.683, 5.589, 11.166], [2.332, 5.934, 1.405], [2.755, 3.448, 0.27], [1.025, 7.662, 11.104]], "Si": [[8.489, 3.492, 10.492], [2.728, 1.864, 12.212], [9.983, 2.797, 6.435], [0.061, 8.955, 10.773], [4.064, 3.581, 6.358], [6.527, 4.691, 3.374], [10.754, 0.47, 9.848], [4.515, 0.896, 3.008], [8.159, 9.666, 2.683], [10.004, 9.97, 12.245], [3.275, 1.318, 6.368], [7.772, 3.633, 6.963], [2.267, 4.714, 5.51], [10.636, 10.062, 5.96], [3.097, 5.018, 0.3], [10.494, 5.63, 3.942], [1.145, 3.124, 4.197], [4.2, 8.428, 11.706], [7.38, 11.042, 9.846], [1.718, 11.595, 7.678], [5.92, 4.154, 1.158], [2.14, 1.398, 2.866], [6.821, 6.905, 4.038], [4.559, 7.702, 3.876], [4.355, 8.727, 1.707], [12.146, 4.426, 2.812], [5.778, 1.135, 5.075], [3.339, 10.55, 11.388], [10.7, 8.629, 9.157], [5.954, 9.201, 8.025], [12.288, 0.865, 0.623], [12.049, 11.932, 6.453], [10.679, 7.47, 2.549], [9.935, 4.775, 9.207], [5.324, 12.02, 7.956], [7.736, 9.162, 6.424], [0.418, 0.875, 4.529], [7.84, 0.114, 4.875], [7.565, 0.549, 0.112], [6.612, 3.729, 8.991], [3.18, 1.485, 9.247], [1.902, 8.174, 6.594], [10.446, 3.218, 1.594], [10.535, 6.357, 6.171], [6.127, 3.441, 5.301], [4.469, 9.949, 4.574], [6.853, 10.248, 4.519], [9.169, 6.876, 9.633], [2.52, 7.14, 10.656], [7.891, 6.958, 11.618], [11.398, 4.504, 7.422], [5.233, 7.017, 8.429], [8.949, 11.508, 1.448], [3.317, 10.177, 6.646], [7.369, 5.911, 8.135], [1.487, 10.67, 9.916], [8.94, 8.171, 1.018], [2.388, 6.859, 4.547], [9.558, 1.656, 11.5], [7.968, 4.731, 0.083], [5.607, 1.758, 1.046], [10.314, 0.808, 7.601], [2.794, 6.799, 8.309], [9.759, 1.598, 4.262], [1.135, 6.383, 2.456], [4.028, 10.954, 2.561], [4.913, 0.006, 11.039], [2.411, 10.078, 1.221], [4.038, 3.596, 8.686], [11.1, 11.999, 2.288], [8.765, 4.301, 3.004], [1.82, 4.654, 7.827], [8.396, 11.86, 7.098], [6.098, 8.03, 10.465], [11.743, 8.272, 6.977], [9.716, 10.644, 10.028], [10.373, 9.515, 3.639], [8.141, 6.87, 6.076], [0.639, 0.36, 10.739], [0.183, 9.363, 1.512]]}}, "structure_relaxed_by_dft": {"cubic_cell_side_angstrom": 12.318, "positions_angstrom": {"N": [[4.575, 0.411, 9.41], [4.92, 0.639, 6.574], [10.887, 2.068, 0.378], [9.438, 2.677, 2.945], [1.614, 1.307, 1.16], [2.353, 0.871, 7.835], [9.217, 4.444, 1.256], [2.08, 1.409, 10.667], [11.566, 10.339, 2.637], [6.637, 11.969, 11.171], [9.073, 10.238, 6.827], [11.741, 9.565, 12.27], [7.05, 11.798, 8.279], [0.024, 7.668, 2.014], [4.703, 10.38, 7.718], [11.132, 0.683, 3.688], [4.398, 1.29, 12.137], [6.589, 9.476, 9.627]], "O": [[4.699, 5.107, 0.565], [2.695, 5.586, 11.145], [2.314, 5.93, 1.382], [2.751, 3.448, 0.255], [1.016, 7.647, 11.129]], "Si": [[8.61, 3.504, 10.508], [2.727, 1.86, 12.225], [10.034, 2.765, 6.392], [0.065, 8.945, 10.769], [4.118, 3.771, 6.301], [6.508, 4.691, 3.368], [10.756, 0.432, 9.864], [4.526, 0.909, 3.0], [8.162, 9.722, 2.648], [10.002, 9.958, 12.257], [3.484, 1.606, 6.727], [7.833, 3.589, 6.945], [2.22, 4.751, 5.483], [10.615, 10.065, 5.948], [3.1, 5.018, 0.288], [10.464, 5.605, 3.957], [1.15, 3.126, 4.185], [4.232, 8.388, 11.73], [7.371, 11.012, 9.855], [1.709, 11.54, 7.654], [5.941, 4.165, 1.138], [2.137, 1.405, 2.872], [6.902, 6.916, 3.941], [4.604, 7.683, 3.873], [4.289, 8.724, 1.728], [12.126, 4.424, 2.823], [5.765, 1.141, 5.074], [3.339, 10.501, 11.433], [10.701, 8.631, 9.132], [5.949, 9.188, 7.999], [12.286, 0.858, 0.63], [12.034, 11.918, 6.454], [10.646, 7.463, 2.583], [10.105, 4.809, 9.358], [5.328, 12.002, 7.984], [7.723, 9.16, 6.415], [0.365, 0.879, 4.516], [7.821, 0.119, 4.909], [7.579, 0.564, 0.089], [6.752, 3.679, 8.993], [3.147, 1.441, 9.271], [1.892, 8.188, 6.55], [10.456, 3.233, 1.577], [10.543, 6.38, 6.167], [6.175, 3.434, 5.291], [4.491, 9.943, 4.556], [6.867, 10.253, 4.503], [9.164, 6.876, 9.601], [2.518, 7.151, 10.666], [7.899, 6.968, 11.596], [11.377, 4.524, 7.425], [5.194, 6.996, 8.405], [8.948, 11.545, 1.425], [3.326, 10.165, 6.611], [7.316, 5.898, 8.137], [1.512, 10.648, 9.92], [8.914, 8.164, 1.034], [2.403, 6.879, 4.511], [9.582, 1.651, 11.497], [7.986, 4.742, 0.056], [5.611, 1.787, 1.029], [10.32, 0.813, 7.626], [2.757, 6.843, 8.306], [9.735, 1.585, 4.223], [1.128, 6.38, 2.454], [4.031, 10.975, 2.563], [4.894, 12.281, 11.067], [2.381, 10.099, 1.291], [3.874, 3.61, 8.647], [11.09, 11.983, 2.262], [8.741, 4.295, 2.983], [1.691, 4.708, 7.786], [8.403, 11.86, 7.117], [6.083, 7.991, 10.458], [11.752, 8.29, 6.958], [9.704, 10.615, 10.042], [10.331, 9.514, 3.649], [8.141, 6.869, 6.045], [0.634, 0.318, 10.749], [0.177, 9.352, 1.516]]}}, "run_times": ["melt and quenches on learned NEPs in LAMMPS, and an anneal on PET-MAD-S 1.6, 6 runs (97 to 104 atoms): 4,287 to 5,875 s each on 4 vCPUs (AMD EPYC).", "r²SCAN+rVV10 relaxation in VASP, 6 runs (97 to 104 atoms): 316 to 898 s each on 16 vCPUs (AMD EPYC, Intel Xeon).", "r²SCAN response to a field in VASP, 2 runs (97 to 104 atoms): 1,942 to 3,420 s each on 16 vCPUs (AMD EPYC).", "r²SCAN+rVV10 force constants in VASP, 2 runs (97 to 104 atoms): 561 to 817 s each on 16 vCPUs (AMD EPYC, Intel Xeon).", "r²SCAN+rVV10 elastic constants in VASP, 6 runs (97 to 104 atoms): 667 to 1,598 s each on 16 vCPUs (AMD EPYC, Intel Xeon).", "HSE06 levels in VASP, 4 runs (97 to 104 atoms): 93 to 152 s each on 16 vCPUs (Intel Xeon).", "r²SCAN optical spectrum in VASP, 4 runs (97 to 104 atoms): 320 to 524 s each on 16 vCPUs (Intel Xeon).", "r²SCAN response to a field in VASP, with no result, 2 runs: 55 to 107 s each on 16 vCPUs (AMD EPYC, Intel Xeon)."]}